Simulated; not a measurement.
{"formula": "Ag2GaBSe4", "space_group": "I-4", "property": "point defect", "of": {"defect": "Mg on Ga's site"}, "method": {"name": "r²SCAN supercell at one k-point, searched from several starting structures in PBEsol, corrected for its size, and set against HSE06's band edges", "program": "VASP 6.6.1, with our DFT code for the band edges and the permittivity, and pydefect 0.10.1 for the correction", "known_error": "Twenty-four acceptors' levels were 0.26 eV from measured ones on average, and mostly too deep; formation energies were 0.5 eV off for Schottky and Frenkel pairs, nearly all in halides, and a like calculation of neutral oxygen vacancies was 0.8 eV off."}, "notes": ["Charges from +1 to −1 were calculated, in a supercell of 48 atoms whose images lie 10.6 Å apart. There, at one mean-value k-point, away from Γ, VASP relaxed eight defect structures with PBEsol, and then, with r²SCAN, the best at each charge that the defect held. A relaxation stops, often at its first step in the second functional, once it is predicted to gain under 4 meV more in the first or 8 meV in the second, and that gain is counted. One that runs out of steps may have up to 50 meV left. The size correction (after Kumagai and Oba) uses a static permittivity of 10.1 to 11.0 by axis.", "Only the nearest neighbours are listed, so longer bonds may be left out.", "The remaining notes are on the crystal's structure and ground state.", "r²SCAN puts Cu's and Ag's filled d levels too high, so such a compound's gap is typically 0.6 to 1.1 eV too narrow, and can close."], "values": {"host_band_gap_eV": 1.93, "stable_charges": [0, -1], "transition_levels": [{"charges": "0/-1", "above_valence_band_eV": 0.06, "below_conduction_band_eV": 1.87, "kind": "shallow acceptor"}], "formation_energy_with_fermi_level_at_valence_band_top_eV": {"0": 0.95, "-1": 1.01}, "formation_energy_with_fermi_level_in_mid_gap_eV": 0.05, "growth_for_these_energies": {"favours_the_defect": "most", "chemical_potentials_from_elements_at_0_K_eV": {"Mg": -2.84, "Ga": -1.79}, "in_equilibrium_with": ["the phases into which the crystal would decompose, in its place", "solid BSe from our own calculations", "solid BSe₂ from the Materials Project", "solid Ag₉GaSe₆ from the Materials Project", "solid AgGaSe₂ from the Materials Project", "solid MgSe from the Materials Project"]}}, "structure": {"cell": {"a": 5.883, "c": 10.154}, "sites": [["Ag", "2a", 0, 0, 0], ["Ag", "2c", 0, 0.5, 0.25], ["Ga", "2b", 0, 0, 0.5], ["B", "2d", 0, 0.5, 0.75], ["Se", "8g", 0.1935, 0.2786, 0.6366]], "relaxed_in": "r²SCAN", "starting_structure": "a calculated one from the Alexandria database"}, "ground_state": {"method": "r²SCAN", "program": "our DFT code", "energy_above_hull_meV_per_atom": 29, "magnetic_order": "none"}, "notes_on_the_results": {"notes": ["Aligned by the mean electrostatic potential, HSE06's valence-band top lies 0.39 eV below r²SCAN's, and its conduction-band bottom 0.23 eV above r²SCAN's, whose gap is 1.31 eV with the supercell's settings. Unless it is said below, a deep level stays put while those edges move, so its depth changes by that edge's shift.", "The level (0/−1) is shallow: no deeper state of its hole was found by a search that began in PBEsol, and a hydrogen-like model with a calculated band mass of 0.5 free-electron masses binds it by roughly 0.059 eV.", "At a charge of −1, it has 4 Se at 2.51 Å, where Ga had 4 Se at 2.43 Å.", "These energies put the crystal 29 meV per atom above its competing phases of other formulas, which is within the functional's error, so it is taken as level with them, which narrows the chemical potentials' range or fixes them.", "With the Fermi level less than 0.92 eV below the conduction-band bottom its energy is below zero, so it would form until it had pushed the Fermi level back."]}, "run_times": {"this_property": ["Our DFT code, r²SCAN single point (8 atoms, 4×4×4 k-mesh): 5 s on 4 vCPUs (AMD EPYC 9R45).", "Our DFT code, HSE06 single point with band energies (8 atoms, 5×5×5 k-mesh, bands at 1 k-point): 82 s on 16 vCPUs (AMD EPYC).", "Our DFT code, r²SCAN single point with band energies (8 atoms, 5×5×5 k-mesh, bands at 4 k-points): 12 s on 4 vCPUs (AMD EPYC).", "Our DFT code, r²SCAN DFPT Γ-point phonons, permittivity and Born charges with their ground state (8 atoms, 128 k-points, 432-point k-mesh for the density and further k-points of its own for the field's response): 77 s on 16 vCPUs (AMD EPYC).", "pydefect, finite-size charge corrections, 7 runs: 2 to 3 s each on 4 vCPUs (AMD EPYC), summing to 20 s.", "Its runs, timed or not, include those on the perfect crystal, and any on an element, but not those behind its hull of competing phases."]}}